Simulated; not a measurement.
{"formula": "PtIrO4", "space_group": "Cmmm", "property": "magnetic ordering temperature, exchange couplings and magnons", "method": {"name": "r²SCAN linear response, with a classical Monte Carlo", "program": "The DFT code and UppASD 6.0.2"}, "notes": ["These values belong to the calculated collinear order, which may well not be the real one, and another order would have others.", "The spins are turned slightly, with all the electrons free to relax, and the energy is mapped on E = −Σ J e·e over pairs of unit vectors, so a positive J favours parallel spins.", "The model leaves out anisotropy, which can hold a collinear order against a small gain.", "The Curie–Weiss temperature is much rougher than an ordering temperature, and can have the wrong sign where couplings compete.", "A coupling's neighbours are the number of such pairs that an atom of its first site has, on average.", "An element's sites are numbered as they come in the structure.", "The values leave out spin–orbit coupling.", "The remaining notes are on the crystal's structure and ground state.", "Without a U, r²SCAN can turn an insulating oxide or halide with moments into a metal.", "The magnetic orders were compared without spin–orbit coupling, which is strong on Ir, and can change which is lowest.", "r²SCAN can give a metal moments that are too large, or that the real one lacks, and can choose the wrong order."], "caution": "Some of these results are doubtful; see the notes after them.", "structure": {"cell": {"a": 6.379, "b": 6.394, "c": 3.179}, "sites": [["Pt", "2a", 0, 0, 0], ["Ir", "2c", 0.5, 0, 0.5], ["O", "4h", 0.1942, 0, 0.5], ["O", "4i", 0, 0.3106, 0]], "relaxed_in": "r²SCAN", "starting_structure": "a calculated one, made by putting other elements into a structure from the Materials Project or the Crystallography Open Database and relaxing it with the learned potential PET-OMat"}, "values": {"neel_temperature_K": null, "mean_field_temperature_K": null, "curie_weiss_temperature_K": 4.6, "model_keeps_the_order": false, "magnon_bandwidth_meV": null, "mean_spins_with_what_they_induce_μB": {"Ir": 1.0}, "chief_couplings": [{"pair": "Ir–Ir", "distance_Å": 3.18, "neighbours": 2, "spins": "parallel", "J_meV": 9.4}, {"pair": "Ir–Ir", "distance_Å": 4.52, "neighbours": 4, "spins": "opposed", "J_meV": -1.5}, {"pair": "Ir–Ir", "distance_Å": 5.52, "neighbours": 8, "spins": "opposed", "J_meV": 0.29}, {"pair": "Ir–Ir", "distance_Å": 6.36, "neighbours": 2, "spins": "parallel", "J_meV": -5.8}, {"pair": "Ir–Ir", "distance_Å": 6.38, "neighbours": 2, "spins": "parallel", "J_meV": -3.3}, {"pair": "Ir–Ir", "distance_Å": 6.39, "neighbours": 2, "spins": "parallel", "J_meV": -1.2}, {"pair": "Ir–Ir", "distance_Å": 7.13, "neighbours": 4, "spins": "parallel", "J_meV": 1.7}, {"pair": "Ir–Ir", "distance_Å": 7.13, "neighbours": 4, "spins": "parallel", "J_meV": -0.2}]}, "ground_state": {"method": "r²SCAN", "program": "dft", "energy_above_hull_meV_per_atom": 29, "magnetic_order": "antiferromagnetic", "kind_of_order_is_decided_in_this_method": false}, "notes_on_the_results": {"notes": ["An oxide or a halide without a gap is often a false metal, whose couplings can be far from the real crystal's.", "In this calculation it is a metal. The moment on O1 (0.10 μB) counts as induced, and not as a spin. Induced moments are by Hirshfeld's partitioning.", "All of one atom's couplings add up to: Ir +11.5 meV. In such a sum each counts as positive where it favours this order. The model fades them out between 12 and 24 Å, and each sum is of the faded ones, though the chief couplings are given whole. In the model, parallel spins lie 5.2 meV per spin above this order, with the structure held.", "Cooled in UppASD, the model ends in a spiral or canted state, 5.2 meV per spin below this order. That gain is 47.4% of the cooled state's energy. In that state the Ir–Ir pairs at 3.18 Å that are parallel in this order have a mean cosine of +0.17, and the Ir–Ir pairs at 6.36 Å that are parallel in this order have a mean cosine of −0.94.", "In a classical Monte Carlo (UppASD) the cooled state orders at 45 K, against 85 K in mean field. Since that state isn't the collinear order that was calculated, neither of its temperatures is given as a value. Couplings from small turns may not hold so far from the calculated order, so they suggest only that turning some spins would lower it. Moments this small change their size as they turn, which the model leaves out, so the temperatures may be wrong by a factor of two or more.", "The response is on a k-mesh of 768 points, with a smearing of 0.1 eV.", "A metal's distant couplings converge slowly. In our test on 142 metals of up to 16 atoms, by the force theorem, a k-mesh 1.5 times as fine, with the couplings faded out by 36 Å, changed the mean-field temperature by a median 1%. It changed those stiffnesses and magnon speeds that we would give as values by a median 3%, and one in ten by over 14%, and it reversed the order's stability against small turns in 9 of the metals.", "The remaining notes are on the crystal's structure and ground state.", "The gap with spin–orbit coupling isn't given, since it didn't pass our checks.", "The magnetic order is undecided, since the lowest states are too close to rank with confidence."]}, "run_times": {"this_property": ["r²SCAN single point (12 atoms, 108 k-points, spin-polarised, light settings): 15 s on 4 vCPUs (Intel Xeon).", "r²SCAN single point with exchange couplings (12 atoms, 768 k-points, spin-polarised): 9.7 min on 8 vCPUs (Intel Xeon).", "UppASD, classical Heisenberg Monte Carlo temperature scan with the model's ground state (2 spins and 902 couplings per cell, supercells of some thousands of spins): 9.4 min on 2 vCPUs (AMD EPYC).", "Together these used 97 vCPU-minutes."]}}